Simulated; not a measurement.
{"formula": "InAl3Sb4", "space_group": "P-43m", "property": "point defect", "of": {"defect": "C on Sb's site"}, "method": {"name": "r²SCAN+rVV10 supercell at one k-point, searched from several starting structures in PBEsol, corrected for its size, and set against HSE06's band edges", "program": "VASP 6.6.1, with our DFT code for the band edges and the permittivity, and pydefect 0.10.1 for the correction", "known_error": "Twenty-four acceptors' levels were 0.26 eV from measured ones on average, and mostly too deep; formation energies were 0.5 eV off for Schottky and Frenkel pairs, nearly all in halides, and a like calculation of neutral oxygen vacancies was 0.8 eV off."}, "notes": ["Charges from +1 to −1 were calculated, in a supercell of 48 atoms whose images lie 10.8 Å apart. There, at one mean-value k-point, away from Γ, VASP relaxed six defect structures with PBEsol, and then, with r²SCAN+rVV10, the best at each charge that the defect held. A relaxation stops, often at its first step in the second functional, once it is predicted to gain under 4 meV more in the first or 8 meV in the second, and that gain is counted. One that runs out of steps may have up to 50 meV left. The size correction (after Kumagai and Oba) uses a static permittivity of 12.5.", "Only the nearest neighbours are listed, so longer bonds may be left out.", "The remaining notes are on the crystal's structure and ground state.", "Without spin–orbit coupling, a narrow gap in r²SCAN+rVV10 of a compound of Sb, Te, Hg or Tl can be too wide as well as too narrow.", "With spin–orbit coupling a gap in r²SCAN+rVV10 is usually too narrow, so it needn't be nearer the real one than the gap without."], "structure": {"cell": {"a": 6.245}, "sites": [["In", "1a", 0, 0, 0], ["Al", "3c", 0, 0.5, 0.5], ["Sb", "4e", 0.2582, 0.2582, 0.2582]], "relaxed_in": "r²SCAN+rVV10", "starting_structure": "an ordered model of a disordered alloy, made by putting other elements into a structure from the Materials Project or the Crystallography Open Database and relaxing it with the learned potential PET-OMat"}, "values": {"host_band_gap_eV": 1.51, "stable_charges": [0, -1], "transition_levels": [{"charges": "0/-1", "above_valence_band_eV": 0.05, "below_conduction_band_eV": 1.46, "kind": "shallow acceptor"}], "formation_energy_with_fermi_level_at_valence_band_top_eV": {"0": 2.46, "-1": 2.51}, "formation_energy_with_fermi_level_in_mid_gap_eV": 1.76, "growth_for_these_energies": {"favours_the_defect": "most", "chemical_potentials_from_elements_at_0_K_eV": {"C": 0.0, "Sb": -0.08}, "in_equilibrium_with": ["the phases into which the crystal would decompose, in its place", "elemental C", "solid InAlSb₂ from Alexandria", "solid Al₄C₃ from the Materials Project"]}}, "ground_state": {"method": "r²SCAN+rVV10", "program": "our DFT code", "energy_above_hull_meV_per_atom": 6, "magnetic_order": "none"}, "notes_on_the_results": {"notes": ["Aligned by the mean electrostatic potential, HSE06's valence-band top lies 0.18 eV below r²SCAN+rVV10's, and its conduction-band bottom 0.16 eV above r²SCAN+rVV10's, whose gap is 1.17 eV with the supercell's settings. These values leave out spin–orbit coupling, which narrows the ground state's gap by 0.21 eV. Unless it is said below, a deep level stays put while those edges move, so its depth changes by that edge's shift.", "The level (0/−1) is shallow: no deeper state of its hole was found by a search that began in PBEsol, and a hydrogen-like model with a calculated band mass of 0.54 free-electron masses binds it by roughly 0.047 eV.", "At a charge of −1, it has 3 Al at 2.03 Å and 1 In at 2.30 Å, where Sb had 3 Al at 2.68 Å and 1 In at 2.79 Å.", "These energies put the crystal 6 meV per atom above its competing phases of other formulas, which is within the functional's error, so it is taken as level with them, which narrows the chemical potentials' range or fixes them."]}, "run_times": {"this_property": ["Our DFT code, r²SCAN single point, 2 runs (8 atoms): 6 s (54 k-points) and 9 s (256 k-points) on 4 vCPUs (AMD EPYC).", "Our DFT code, r²SCAN single point with band energies, 3 runs (8 atoms): from 7 s (54 k-points, bands at 19 k-points) to 7 s (5×5×5 k-mesh, bands at 4 k-points) on 4 vCPUs (AMD EPYC), summing to 21 s.", "Our DFT code, HSE06 single point (8 atoms, 54 k-points): 21 s on 16 vCPUs (AMD EPYC).", "Our DFT code, r²SCAN DFPT Γ-point phonons, permittivity and Born charges with their ground state (8 atoms, 5×5×5 k-mesh, 7×7×7 k-mesh for the density and further k-points of its own for the field's response): 38 s on 16 vCPUs (AMD EPYC).", "pydefect, finite-size charge corrections, 5 runs: 2 s each on 4 vCPUs (AMD EPYC), summing to 10 s.", "Its runs, timed or not, include those on the perfect crystal, and any on an element, but not those behind its hull of competing phases."]}}